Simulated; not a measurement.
{"formula": "CaNi4Sn", "space_group": "F-43m", "property": "optical response and colour of a metal", "method": {"name": "r²SCAN", "program": "dft", "known_error": "In our tests on 21 metals, its reflectance near 633 nm missed the measured one by 4 percentage points in the median, but by 19 to 28 in copper, TiN and AuAl₂, and in an earlier test by 38 in VN."}, "notes": ["The spectrum is that of independent particles, without local fields or spin–orbit coupling. The free electrons' damping isn't calculated, but taken as 0.1 eV. The transitions between bands are smeared by 0.1 eV, and their lifetimes, which would smooth peaks and dips, are left out.", "A reflectance is a flat surface's at normal incidence, and the colour is that of its mirror reflection in daylight. They and ε are means over polarisations. The film is free-standing and has that mean ε, and the sunlight is AM1.5G. The sphere is far smaller than the wavelength, and a value for a range is a mean over photon energy.", "The lowest plasmon is taken as the first energy at which ε₁ rises through zero with an ε₂ under 2, or under 5 if that zero is sharp. The strongest peak of energy loss can lie far higher. Over 8 eV ε₁ often grazes zero, so the plasmon can be many eV wide, and another zero could have counted. Its energy hasn't been tested against measurement."], "structure": {"cell": {"a": 6.976}, "sites": [["Ca", "4a", 0, 0, 0], ["Ni", "16e", 0.6239, 0.6239, 0.6239], ["Sn", "4c", 0.25, 0.25, 0.25]], "relaxed_in": "r²SCAN", "starting_structure": "a calculated one from the Alexandria database"}, "values": {"unscreened_plasma_energy_of_free_electrons_eV": 3.39, "lowest_plasmon_eV": 10.8, "interband_onset_eV": null, "reflectance_percent": {"450 nm": 46, "550 nm": 46, "633 nm": 50, "650 nm": 54}, "permittivity_at_633_nm": {"ε1": -3.1, "ε2": 11}, "interband_ε2": {"0.5 eV": 95, "0.75 eV": 60, "1 eV": 51, "1.25 eV": 40, "1.5 eV": 22, "2 eV": 11, "3 eV": 10, "5 eV": 7.2}, "plasmonic_quality_−ε1/ε2_at_633_nm": 0.29, "colour_CIELAB": {"L*": 74, "a*": 0, "b*": 2, "C*": 2}, "sunlight_absorbed_by_an_opaque_piece_percent": 39, "daylight_through_a_10_nm_film_percent": 34, "absorption_of_a_small_sphere_in_water_um2_per_um3": {"400 to 700 nm": 21, "700 to 1350 nm": 4.5}, "mean_interband_ε2_from_800_to_2500_nm": 50}, "ground_state": {"method": "r²SCAN", "program": "dft", "energy_above_hull_meV_per_atom": 97, "magnetic_order": "none"}, "notes_on_the_results": {"notes": ["The mean ε₁ first rises through zero at 0.28 eV, but with an ε₂ of 162 that is too damped to count as a plasmon. The lowest zero that is sharp, or has little loss, is the plasmon at 10.80 eV.", "Up to 8 eV, the mean ε₂ of the transitions between bands has local peaks of 14 at 2.4 eV and 15 at 3.9 eV. It is already over 1 at 0.3 eV, the lowest energy that is looked at, so no onset is given. A clear window, in which it stays under 1 just above the plasmon, is looked for only where the plasmon lies under 5 eV.", "Between 0.5 and 5 eV, a small sphere of it in water absorbs with its most prominent peak at 3.48 eV, where its cross-section for each volume is 28 μm² per μm³ and ε is 1.8 + 10i. By 5 eV that cross-section has risen further, to 68. The sphere's plasmon needs ε₁ near −3.5 and a small ε₂."]}, "run_times": {"this_property": ["r²SCAN single point with independent-particle optics (6 atoms, 9×9×9 k-mesh, 101 bands, k·p interpolation between the k-points): 48 s on 4 vCPUs (AMD EPYC)."]}}